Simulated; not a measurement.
{"compound": "Fe(C13H15N2)2", "formula": "C26H30FeN4", "g_per_mol": 454.4, "ligands_with_charges_guessed_from_their_bond_lengths": {"C13H15N2": "CC(C)(C)[N-]c1cccc2cccnc12, bound by 2 N"}, "crystal": "The start is a measured structure (at 98 K, Nicoleta Muresan et al., 2008, doi:10.1021/ic7022693; COD 4304710). As it's used here, it's in C2/c and is made of molecules, with 4 C26H30FeN4 in a primitive cell.", "method": "Plane-wave PAW DFT in VASP 6.6.1, at 520 eV, without spin–orbit coupling. rev-vdW-DF2 relaxed the crystal, with its cell and in its starting symmetry unless a mode at Γ proved clearly unstable, and the free molecule. r²SCAN-D4, r²SCAN+rVV10 and, in all but the dearest crystals, PBE0-D4 are single points on those structures. The compound is taken to stay this crystal and to evaporate whole: melting, other crystal forms, the loss of a ligand and decomposition weren't calculated, so a value doesn't show that it can be sublimed. Each molecule is in a cube that keeps it over 9 Å from its images, with a dipole correction. The crystal's k-mesh is 2×2×1 for its energies, in a primitive cell of 11.4×11.4×17.8 Å, and repeats over at least 10.5 Å for its relaxation. This crystal has no PBE0-D4, as it would probably have taken over 10 hours on the one machine of 32 CPUs that a run has. No larger or smaller molecule was tried in the vapour. Its vibrations weren't calculated, so it has no vapour pressure, and the crystal's stability is untested.", "known_errors": ["In a check against measurements, rev-vdW-DF2 met our marks for enthalpies and temperatures, but missed our mark for changes between like compounds. They're mostly halides, carbonyls, cyclopentadienyls and β-diketonates, with no amide or alkoxide. Some vibrations, single points and gases' shapes were redone after its first scores.", "On 69 measured crystals the enthalpy's mean error was 13% in rev-vdW-DF2, 13% in r²SCAN-D4, 19% in r²SCAN+rVV10 and 11% in PBE0-D4, with biases of +8%, +3%, +17% and +3%. Part of that is the measurements', as two of one compound differ by 13% on average, in the 39 that have several. In rev-vdW-DF2 the change between 92 like pairs was off by 14 kJ/mol (81% of its mean size), with the right sign in 40 of the 53 changes of 10 kJ/mol or more.", "On 29, the kelvins at which a measured pressure is reached were off by 8%, 12%, 8% and 12%, in that order of methods, and the pressures by a mean 1.0, 1.6, 1.0 and 1.7 powers of ten. For the 16 metal-organics, hypothetical packings included, log10 of the calculated pressure over the measured one averaged +1.2, +1.9, +0.1 and +2.4, and 9 M(acac)3's entropies of sublimation were 12 to 20% too high, which r²SCAN+rVV10's high enthalpies offset.", "Hypothetical packings were off by 24% in 25 enthalpies and 15% in 6 temperatures, in rev-vdW-DF2. The worst temperature, ZrBr4's, was off by -44%.", "A second DFT program, our DFT code, repeated 44 early crystals' static energies on the same structures. It differed by a mean 1.5% in r²SCAN+rVV10, but was always lower in rev-vdW-DF2: by 4 to 7% for compounds with carbon, and by up to 18% for halides.", "In small crystals, 680 eV (six tested) or finer grids (five) moved the static energies by 0.6% at most. Another 3 Å on the least vacuum and the mesh's least repeat (eleven) moved them by up to 0.3%, or 2% in SbI3. A larger cell for the vibrations moved six crystals' entropies by up to 1.6%, and their lowest optical modes by up to 7%, but in 39 whose first cell had forces of over 0.04 eV/Å it moved the entropy by up to 6%, and in 17 of those a low mode by 10 to 58%. ", "For a random 30 early molecules of over 35 atoms, a longer search of the gas's shapes, from another seed, gained at most 0.6 kJ/mol (0.3% of the static energy). "], "spin": {"net_unpaired_electrons": "4", "about": "The lowest that was found in r²SCAN, for the molecule in its starting shape. It's held in both phases, with the crystal's molecules parallel.", "others_in_kJ_per_mol_above_it": {"2": 81, "0": 163}}, "sublimation": [{"change": "Fe(C13H15N2)2, crystal → Fe(C13H15N2)2, gas", "static_energy_kJ_per_mol": {"rev-vdW-DF2": 164.6, "r²SCAN-D4": 156.7, "r²SCAN+rVV10": 173.9, "range": "17.2 kJ/mol, 10% of their mean size"}, "enthalpy_at_298_K_kJ_per_mol_guessed_as_2RT_less": {"rev-vdW-DF2": 159.6, "r²SCAN-D4": 151.8, "r²SCAN+rVV10": 168.9, "range": "17.1 kJ/mol, 11% of their mean size"}}], "parts_of_the_first_static_energy_kJ_per_mol": {"parting_the_rigid_molecules_in_rev-vdW-DF2": 173.4, "their_relaxing_in_the_gas_in_rev-vdW-DF2": -8.8, "the_D4_term_of_r²SCAN-D4": 108.8}, "in_rev-vdW-DF2": {"mean_bonds_Å": {"measured": {"Fe–N": 2.033}, "relaxed_crystal": {"Fe–N": 1.991}, "gas": {"Fe–N": 1.986}}, "crystal": {"density_g_per_cm3": 1.344, "short_contacts_between_molecules_Å": {"C···H": 2.65, "H···H": 2.17, "C···C": 3.34, "Fe···C": 4.33}, "space_group": "C2/c", "hall_symbol": "-C 2yc", "cell_Å_and_degrees": [17.719, 14.258, 17.781, 90.0, 90.96, 90.0], "fractional_sites": "Fe 0.5000 0.7832 0.7500; Fe 0.5000 0.3827 0.7500; N 0.5830 0.7037 0.7057; N 0.4886 0.8290 0.6475; N 0.9579 0.9623 0.6638; N 0.3956 0.3393 0.7554; C 0.6086 0.7730 0.4808; C 0.6561 0.7051 0.5108; C 0.1942 0.1114 0.6238; C 0.1842 0.0919 0.6992; C 0.5523 0.8168 0.5233; C 0.6481 0.6796 0.5873; C 0.6284 0.6405 0.7388; C 0.5916 0.7241 0.6309; C 0.5408 0.7938 0.5992; C 0.3861 0.9210 0.6962; C 0.3828 0.8806 0.5610; C 0.4794 0.9975 0.6134; C 0.4362 0.9057 0.6276; C 0.7282 0.9123 0.6362; C 0.7598 0.9829 0.5935; C 0.8777 0.0647 0.5546; C 0.4549 0.5748 0.5630; C 0.7709 0.8593 0.6884; C 0.8385 0.9997 0.6003; C 0.4933 0.5225 0.6186; C 0.8818 0.9480 0.6544; C 0.8480 0.8780 0.7027; C 0.4399 0.2503 0.8628; C 0.3620 0.1710 0.7636; C 0.3036 0.2873 0.8543; C 0.3735 0.2633 0.8071; H 0.6147 0.7933 0.4218; H 0.1998 0.1722 0.4772; H 0.2375 0.0755 0.5913; H 0.2186 0.0396 0.7289; H 0.5174 0.8696 0.4959; H 0.6195 0.6281 0.7986; H 0.3527 0.8577 0.7077; H 0.3466 0.9797 0.6864; H 0.4203 0.9376 0.7469; H 0.4104 0.8818 0.5061; H 0.3358 0.9313 0.5584; H 0.3590 0.8100 0.5693; H 0.5116 0.0179 0.6644; H 0.4395 0.0544 0.5997; H 0.5196 0.9907 0.5672; H 0.6683 0.8958 0.6288; H 0.7259 0.0232 0.5530; H 0.8460 0.1054 0.5125; H 0.4868 0.6232 0.5279; H 0.7425 0.8032 0.7183; H 0.0543 0.0292 0.6273; H 0.4933 0.2383 0.8330; H 0.4299 0.1891 0.8990; H 0.4473 0.3124 0.8992; H 0.3201 0.1789 0.7177; H 0.3425 0.1147 0.8012; H 0.4158 0.1485 0.7388; H 0.3031 0.2424 0.9048; H 0.8061 0.8612 0.8726; H 0.7498 0.7759 0.8242"}, "gas": {"Fe(C13H15N2)2": {"search": "The learned potential OrbMol-v2 relaxed 16 shaken starts, with any groups turned, and no other isomer tried. DFT relaxed the shape that it has in the crystal's start, and the potential's lowest. They ended within 0.3 kJ/mol.", "ligand_atoms_at_bonding_distance": "Fe has 4 N", "dipole_D_in_r²SCAN": 0.74, "structure_Å": "Fe -0.016 0.282 0.274; N 0.103 -1.721 0.547; N -0.034 0.497 -1.739; N 1.770 0.270 1.050; N -1.839 0.954 0.141; C 3.773 -2.702 2.208; C -3.729 1.919 -2.970; C 2.893 -3.735 1.946; C -2.778 1.683 -3.944; C 0.648 -4.405 1.082; C -0.453 0.933 -4.463; C -0.562 -4.026 0.533; C 0.761 0.464 -4.001; C 3.464 -1.357 1.937; C -3.483 1.701 -1.602; C 1.630 -3.427 1.382; C -1.506 1.200 -3.551; C -0.801 -2.668 0.272; C 0.936 0.251 -2.625; C 1.308 -2.068 1.098; C -1.247 0.969 -2.168; C 2.227 -0.980 1.374; C -2.241 1.219 -1.141; C 1.681 2.674 0.797; C 3.851 1.525 0.468; C 2.813 1.724 2.793; C -1.874 0.765 2.552; C -3.953 0.284 1.293; C -3.059 2.669 1.484; C 2.548 1.503 1.291; C -2.698 1.180 1.321; H 4.749 -2.927 2.645; H -4.714 2.294 -3.261; H 3.149 -4.773 2.165; H -2.986 1.861 -5.000; H 0.863 -5.456 1.292; H -0.619 1.104 -5.530; H -1.331 -4.761 0.293; H 1.584 0.250 -4.685; H 4.212 -0.608 2.181; H -4.285 1.919 -0.903; H -1.739 -2.326 -0.174; H 1.876 -0.132 -2.220; H 1.462 2.575 -0.280; H 2.201 3.632 0.951; H 0.725 2.714 1.345; H 4.369 2.487 0.606; H 3.614 1.414 -0.603; H 4.549 0.724 0.741; H 1.856 1.751 3.337; H 3.327 2.685 2.951; H 3.428 0.933 3.241; H -1.590 -0.299 2.496; H -2.456 0.913 3.475; H -0.954 1.368 2.630; H -4.531 0.416 2.221; H -3.650 -0.774 1.226; H -4.618 0.496 0.447; H -3.635 2.821 2.411; H -3.652 3.061 0.648; H -2.137 3.268 1.550"}}}, "run_times": ["r²SCAN single point on a molecule, to choose its spin, in VASP, 3 runs (61 atoms): 136 to 745 s each on 16 vCPUs (AMD EPYC).", "rev-vdW-DF2 relaxation of a crystal and its cell in VASP (244 atoms): 2,519 s on 32 vCPUs (AMD EPYC).", "single points on a crystal, up to r²SCAN+rVV10, in VASP (244 atoms): 5,642 s on 32 vCPUs (AMD EPYC).", "rev-vdW-DF2 single point on a molecule in its crystal's shape, in VASP, 2 runs (61 atoms): 3,202 to 4,209 s each on 16 vCPUs (AMD EPYC, Intel Xeon).", "a search of a molecule's shapes, with the learned potential OrbMol-v2 (61 atoms): 95 s on 8 vCPUs (AMD EPYC).", "rev-vdW-DF2 relaxation of a molecule in VASP, 2 runs (61 atoms): 3,333 to 5,608 s each on 16 vCPUs (AMD EPYC, Intel Xeon).", "single points on a molecule, up to r²SCAN+rVV10, in VASP (61 atoms): 4,782 s on 16 vCPUs (AMD EPYC).", "single points on a molecule, up to PBE0, in VASP (61 atoms): 6,978 s on 16 vCPUs (AMD EPYC)."]}